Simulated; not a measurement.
{"step": "As• + H₂ → As–H + H", "site": "a dangling bond on As, backed by two Ga and one In", "place": "1.0 Å into the In₀.₅Ga₀.₅As from interface 1, the upper (110) face of In₀.₅Ga₀.₅As under Al₂O₃", "stack": "Al₂O₃ on In₀.₅Ga₀.₅As(110)", "series": ["a molecule that passivates one dangling bond and frees an H atom (at H112, a dangling bond on As, backed by two Ga and one In) in a stack of Al₂O₃ on In₀.₅Ga₀.₅As(110), by the molecule", "the step X• + H₂ → X–H + H (X is the site's own atom), at the dangling bonds in a stack of Al₂O₃ on In₀.₅Ga₀.₅As(110)"], "model": "The clean cell has 262 atoms and is 11.8 × 12.5 Å in the plane. It repeats 18 Å of In₀.₅Ga₀.₅As and 12 Å of amorphous Al₂O₃, with no vacuum. The cell is a periodic stack of 18 Å of In₀.₅Ga₀.₅As(110), at its own r²SCAN lattice in the plane, and 12 Å of amorphous Al₂O₃, of about 3.2 g/cm³. The alloy is ordered, with In and Ga in alternate (110) planes, and Ga in the outer ones. The channel's two faces have 8 Ga–O, 4 As–Al, 2 Ga–H and 2 As–H bonds. The film has just enough oxygen to close every shell. The learned potentials NEP89 and PET-MAD melted the film and cooled it over about 110 ps, with restraints that kept the faces' chosen bonds, the layers and a small dipole, and kept it from crystallising. It was chosen from several such quenches for a clean gap and a weak field in the channel, in r²SCAN. r²SCAN made and undid 12 defects in it, to let it settle, and relaxed its atoms and its period. A real interface has many local structures, and this is only one model. Its faces' As was allowed to bond to the film's metal but not to O, which sets a large dipole. Six As and two Ga atoms there are threefold. In HSE06 the film's bands, and probably its defects' levels with them, lie 1.5 eV lower against the channel than on a cation-terminated (001) face, and the barrier for electrons is 1.2 eV in place of 2.8. Measured barriers are nearer the latter.", "method": "Plane-wave PAW DFT in our DFT code, with waves that fade out about a cutoff of 510 eV and end at 561, the one k-point (¼, ¼, ¼) and 0.01 eV of Gaussian smearing. A model of springs sketched routes for this step, with its possible partners and the sides from which they meet. A learned potential followed those, and proposed 3 routes. The meta-GGA r²SCAN took a single point at each one's top, and relaxed the ends of the lowest 2, with all atoms free in a fixed lattice. It ran a climbing-image nudged elastic band of five inner images on 1 of them. The screened hybrid HSE06 then relaxed that route's ends and band again. The values in the double range-separated hybrid HISS and the long-range corrected hybrid LC-ωPBE are single points on HSE06's structures. The values in r²SCAN+rVV10 and the GGA RPBE are single points on r²SCAN's structures. The periodic images of each stage's fitted dipole are removed by this study's own model of layered dielectrics. Every functional's start, top and end were solved with a search for lower electronic states. This is one step at one site of one model, and another mechanism can be lower. The energies have no vibrations, tunnelling or temperature.", "known_errors": "Against 10 measured activation energies of H₂'s reaction with dangling bonds and of the H's loss, with zero-point terms, HSE06 was 0.35 eV off on average (16% of their size). That missed our marks, but beat predicting no change between like cases. The others' mean misses were: HISS 0.36 eV (17%), r²SCAN 0.39 eV (18%). At the Si and Ge of a channel, its barriers counted from H₂ in the gas were on average 0.33 eV too low (21%), and its energies to free an H atom 0.48 eV too high (18%). Some of the measured barriers count from H₂ dissolved in the oxide, which could move that first error by 0.1 eV (6%) either way. Those are all in Si, SiGe, SiC or SiO₂, and no other material's, passivant's or step's energy was checked. In 162 cases drawn at random, a wider search from another seed found a top over 0.1 eV lower in r²SCAN for 11, by up to 1.05 eV (65% of its barrier). In 124 cases, VASP's r²SCAN barrier on the same structures differed by 0.01 eV on average (0.9%). A site alone was relaxed once from the clean stack's structure, with no search for lower forms. ", "notes": ["In HSE06 and r²SCAN the H that is given off ends bonded to Al250, and not as a free atom.", "In HSE06, HISS, LC-ωPBE, r²SCAN, r²SCAN+rVV10 and RPBE the start has spin or a change of bonds elsewhere in the stack. Its energy then depends on this thin cell, so no barrier or reaction energy uses it.", "In HSE06, HISS, LC-ωPBE, r²SCAN, r²SCAN+rVV10 and RPBE the top has spin or a change of bonds elsewhere in the stack. Its energy then depends on this thin cell, so no barrier or reaction energy uses it.", "In HSE06, HISS, LC-ωPBE, r²SCAN, r²SCAN+rVV10 and RPBE the end has spin or a change of bonds elsewhere in the stack. Its energy then depends on this thin cell, so no barrier or reaction energy uses it."], "conventions": "The reaction energy is the end's less the start's. Each is this route's own local minimum, with the reactants or the products side by side, and their lowest form can lie well under it. Atoms keep their numbers in the clean stack, but for added ones and the site's own H, which follow those, and z runs across the layers. Each near atom is given in one periodic image, so a bond may cross the cell's edge. An IAO charge is an atom's charge in our DFT code's intrinsic atomic orbitals.", "bonds_in_HSE06": {"broken": ["As103–Al250", "H263–H264"], "formed": ["As103–H263", "O237–Al250", "Al250–H264"]}, "reaction_energy_between_the_separated_parts_eV": {"r²SCAN": 2.58, "r²SCAN+rVV10": 2.55, "RPBE": 2.95}, "paths": {"HSE06": {"distance_along_it_angstrom": [0.0, 0.79, 1.5, 2.29, 3.27, 4.05, 4.79], "uncorrected_energy_eV": [0.0, 0.12, 0.18, 0.29, 0.52, 0.13, -0.01], "lengths_angstrom": {"As103–Al250": [2.45, 2.55, 2.89, 3.23, 3.5, 3.7, 3.77], "As103–H263": [2.69, 2.58, 2.48, 2.3, 1.81, 1.51, 1.5], "O237–Al250": [2.89, 2.46, 1.95, 1.84, 1.83, 1.86, 1.86], "Al250–H264": [2.37, 2.38, 2.43, 2.16, 1.75, 1.65, 1.65], "H263–H264": [0.75, 0.75, 0.75, 0.77, 0.98, 1.82, 2.41]}}, "r²SCAN": {"distance_along_it_angstrom": [0.0, 0.73, 1.54, 2.36, 3.12, 3.95, 4.68], "uncorrected_energy_eV": [0.0, 0.09, 0.23, 0.37, 0.53, 0.18, 0.08], "lengths_angstrom": {"As103–Al250": [2.44, 2.5, 2.89, 3.22, 3.45, 3.67, 3.74], "As103–H263": [2.71, 2.61, 2.46, 2.22, 1.83, 1.51, 1.5], "O237–Al250": [2.94, 2.62, 1.96, 1.85, 1.84, 1.87, 1.87], "Al250–H264": [2.38, 2.37, 2.42, 2.09, 1.77, 1.65, 1.65], "H263–H264": [0.75, 0.75, 0.75, 0.79, 0.97, 1.87, 2.43]}}}, "hydrogen's_vibrations_in_r²SCAN": {"moving_atoms_with_all_others_held": ["H263", "H264"], "harmonic_modes_per_cm": {"start": [344, 404, 477, 512, 722, 4261], "top": [329, 683, 1075, 1106, 1381, 1597], "end": [481, 501, 719, 890, 1598, 2289]}, "note": "The top's unstable mode needs atoms that are held here, so it isn't among these, and the top's zero-point term keeps a mode too many.", "zero_point_energy_to_add_eV": {"barrier": {"H": -0.034, "D": -0.024}, "reverse_barrier": {"H": -0.019, "D": -0.014}, "reaction_energy": {"H": -0.015, "D": -0.011}}}, "electrons_in_HSE06": {"gap of In₀.₅Ga₀.₅As, eV": 0.52, "start": {"iao_charges": {"H263": 0.06, "H264": 0.01, "As103": -0.27}, "hirshfeld_spins": {"As105": 0.69}}, "top": {"iao_charges": {"H263": 0.09, "H264": -0.15, "As103": -0.23}, "hirshfeld_spins": {"As105": 0.7}}, "end": {"iao_charges": {"H263": 0.02, "H264": -0.28, "As103": -0.05}, "hirshfeld_spins": {"As105": 0.69}}}, "ends_in_HSE06": {"start": [{"atom": "H263", "bonds_angstrom": {"H264": 0.75}}, {"atom": "H264", "bonds_angstrom": {"H263": 0.75}}, {"atom": "As103", "bonds_angstrom": {"Al250": 2.451, "Ga107": 2.453, "Ga104": 2.639, "In91": 2.686}, "bond_angles_degrees": [100.8, 102.2, 106.0, 108.7, 112.3, 123.9]}], "end": [{"atom": "H263", "bonds_angstrom": {"As103": 1.495}}, {"atom": "H264", "bonds_angstrom": {"Al250": 1.646}}, {"atom": "As103", "bonds_angstrom": {"H263": 1.495, "Ga107": 2.458, "Ga104": 2.625, "In91": 2.663}, "bond_angles_degrees": [96.5, 100.7, 106.2, 109.5, 109.5, 130.1]}]}, "near_atoms_in_HSE06_angstrom": {"start": {"H264": [0.58, -0.21, 0.51], "H263": [0.82, -0.26, -0.2], "Al250": [-1.34, 0.7, -0.52], "O246": [-1.92, -0.87, 0.18], "O211": [-0.64, 2.08, 0.46], "As103": [-0.12, 0.44, -2.63], "O254": [0.93, -0.11, 2.72], "O199": [0.18, -2.7, 1.15], "Al243": [1.02, 2.77, 0.35], "O185": [-3.03, 0.89, -1.01], "O176": [3.18, 0.38, 0.89], "Al173": [1.14, -1.84, 2.31], "Al125": [-1.54, -2.44, 0.75], "O115": [2.05, 2.27, -1.01], "O113": [2.95, -0.37, -1.38], "Ga104": [1.75, -1.42, -2.48], "O237": [-2.65, 1.15, 2.01], "Al160": [2.36, 0.97, 2.34], "Al147": [3.32, -1.4, 0.07], "Al234": [3.5, 1.26, -0.74], "O193": [2.56, -2.71, -0.95], "Ga107": [1.07, 2.57, -2.81], "In91": [-1.85, 0.65, -4.67]}, "top, those over 0.1 Å from the start": {"H264": [0.0, 0.0, 0.0], "H263": [-0.18, 0.21, -0.94], "Al250": [-1.52, 0.72, 0.5], "O246": [-2.12, -0.97, 0.68], "O211": [-0.61, 2.29, 0.62], "As103": [-0.15, 0.54, -2.72], "O254": [0.83, -0.09, 2.74], "O185": [-2.83, 0.81, -0.75], "O176": [3.0, 0.33, 0.83], "Al125": [-1.63, -2.58, 0.92], "Ga104": [1.64, -1.17, -2.71], "O237": [-2.43, 1.3, 1.97], "Al147": [3.21, -1.44, 0.04], "O193": [2.51, -2.78, -0.85]}, "end, those over 0.1 Å from the start": {"H264": [0.08, -0.01, 0.32], "H263": [-0.94, 0.56, -1.79], "Al250": [-1.4, 0.68, 0.55], "O246": [-2.17, -0.97, 0.8], "O211": [-0.64, 2.37, 0.55], "As103": [-0.01, 0.45, -2.95], "O254": [0.85, -0.07, 2.81], "O199": [0.09, -2.72, 1.22], "O185": [-2.77, 0.79, -0.7], "O176": [3.02, 0.36, 0.86], "Al173": [1.04, -1.77, 2.31], "Al125": [-1.65, -2.58, 0.93], "O237": [-2.36, 1.32, 2.0], "In91": [-1.86, 0.65, -4.85]}}, "run_times": ["r²SCAN relaxation in our DFT code (262 atoms): 150 s on 16 vCPUs (AMD EPYC).", "r²SCAN single point with a search for lower states in our DFT code, 5 runs (261 to 263 atoms): 126 to 526 s each on 32 vCPUs (AMD EPYC, AMD EPYC 9755, Intel Xeon).", "sketches of the reaction's routes from a model of springs: 2 s on 2 vCPUs (Intel Xeon).", "searches for saddles and their ends with a learned potential, and not DFT (263 atoms): 44 s on one shared H100.", "r²SCAN single point in our DFT code, 3 runs (263 atoms): 87 to 101 s each on 32 vCPUs (AMD EPYC, Intel Xeon).", "r²SCAN relaxation of a reaction's end in our DFT code, 5 runs (261 to 263 atoms): 251 to 834 s each on 32 vCPUs (AMD EPYC, Intel Xeon).", "r²SCAN elastic band in our DFT code (263 atoms): 5,742 s on 32 vCPUs (AMD EPYC 9755).", "HSE06 relaxation in our DFT code (262 atoms): 30 s on one H200.", "HSE06 single point with a search for lower states in our DFT code (262 atoms): 59 s on one H200.", "HSE06 relaxation of a reaction's end in our DFT code, 3 runs (261 to 263 atoms): 1,434 to 3,355 s each on 32 vCPUs (AMD EPYC 9755, Intel Xeon).", "HSE06 elastic band in our DFT code (263 atoms): 8,554 s on 60 vCPUs (Intel Xeon).", "HSE06 single point with a search for lower states in our DFT code, 3 runs (263 atoms): 1,101 to 1,501 s each on 60 vCPUs (AMD EPYC).", "HSE06 single point with a search for lower states in our DFT code (261 atoms): 55 s on one H100.", "HISS single point with a search for lower states in our DFT code, 3 runs (263 atoms): 1,474 to 2,488 s each on 60 vCPUs (AMD EPYC).", "HISS single point with a search for lower states in our DFT code, 2 runs (261 to 262 atoms): 77 to 85 s each on one H100.", "RPBE single point with a search for lower states in our DFT code, 5 runs (261 to 263 atoms): 238 to 382 s each on 32 vCPUs (AMD EPYC, AMD EPYC 9755, Intel Xeon).", "r²SCAN+rVV10 single point with a search for lower states in our DFT code, 5 runs (261 to 263 atoms): 356 to 711 s each on 32 vCPUs (AMD EPYC 9755, Intel Xeon).", "LC-ωPBE single point with a search for lower states in our DFT code, 3 runs (263 atoms): 2,195 to 6,347 s each on 60 vCPUs (AMD EPYC, Intel Xeon).", "LC-ωPBE single point with a search for lower states in our DFT code, 2 runs (261 to 262 atoms): 123 to 171 s each on one H100.", "r²SCAN displacements of hydrogen in our DFT code, 3 runs (263 atoms): 507 to 1,603 s each on 32 vCPUs (AMD EPYC, Intel Xeon)."]}